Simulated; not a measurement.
{"formula": "PtAuZn", "space_group": "Amm2", "property": "Bader charges", "method": {"name": "r²SCAN, with Bader's analysis of the density", "program": "our DFT code", "known_error": "In our tests on over 100 crystals, our DFT code's and VASP's mean charges of an element differed by 0.01 e in the median, and by about 0.3 e at most, in perchlorates, where our DFT code's match a calculation with all the electrons."}, "notes": ["Sites are numbered by element in the order of the structure's list, and are given only where an element's atoms differ by 0.05 e or more.", "A Bader charge is not an oxidation state: in a salt it's usually smaller, and in an alloy it also counts how the atoms share the space.", "Our own script averages the atoms' charges, and gives any maximum of the density on a bond between two like atoms of a non-metal or metalloid to those atoms.", "Electrons between the atoms, as in an electride, count as an atom's unless the density has a maximum there.", "The values leave out spin–orbit coupling."], "structure": {"cell": {"a": 3.787, "b": 4.065, "c": 11.994}, "sites": [["Pt", "2a", 0, 0, 0], ["Pt", "2a", 0, 0, 0.3257], ["Au", "2a", 0, 0, 0.6547], ["Au", "2b", 0.5, 0, 0.8282], ["Zn", "2b", 0.5, 0, 0.1609], ["Zn", "2b", 0.5, 0, 0.4842]], "relaxed_in": "r²SCAN", "starting_structure": "a calculated one from the Alexandria database"}, "values": {"mean_charges_e": {"Pt": -0.44, "Au": -0.27, "Zn": 0.7}, "charges_of_unlike_sites_e": {"Pt1": -0.5, "Pt2": -0.38, "Au1": -0.34, "Au2": -0.19}, "mean_basin_volumes_Å3": {"Pt": 18.0, "Au": 17.5, "Zn": 10.7}}, "ground_state": {"method": "r²SCAN", "program": "our DFT code", "energy_above_hull_meV_per_atom": 83, "magnetic_order": "none"}, "repeats": [{"of": "Bader's analysis", "report": ["The program critic2 divided VASP's r²SCAN density of our DFT code's structure among the atoms by Bader's method.", "Bader charges, in e, as each element's mean: Pt −0.44, Au −0.27 and Zn +0.71.", "Where an element's atoms differ, their charges by site are: Pt1 −0.49, Pt2 −0.38, Au1 −0.34 and Au2 −0.20."]}], "run_times": {"this_property": ["Our DFT code, r²SCAN single point with Bader charges (6 atoms, 972 k-points): 46 s on 4 vCPUs (Intel Xeon)."]}}